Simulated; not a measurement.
{"formula": "ZrFeAl3", "space_group": "Pnma", "property": "Bader charges", "method": {"name": "r²SCAN, with Bader's analysis of the density", "program": "our DFT code", "known_error": "In our tests on over 100 crystals, our DFT code's and VASP's mean charges of an element differed by 0.01 e in the median, and by about 0.3 e at most, in perchlorates, where our DFT code's match a calculation with all the electrons."}, "notes": ["Sites are numbered by element in the order of the structure's list, and are given only where an element's atoms differ by 0.05 e or more.", "A Bader charge is not an oxidation state: in a salt it's usually smaller, and in an alloy it also counts how the atoms share the space.", "Our own script averages the atoms' charges, and gives any maximum of the density on a bond between two like atoms of a non-metal or metalloid to those atoms.", "Electrons between the atoms, as in an electride, count as an atom's unless the density has a maximum there.", "The remaining notes are on the crystal's structure and ground state.", "r²SCAN puts the magnetic metals Cr, Fe and Co too low in energy beside many of their compounds, so one that has been made can seem unstable, most of all where that element is among its competing phases.", "r²SCAN can give a metal moments that are too large, or that the real one lacks, and can choose the wrong order."], "values": {"mean_charges_e": {"Zr": 1.26, "Fe": -3.75, "Al": 0.83}, "charges_of_unlike_sites_e": {"Al1": 1.03, "Al2": 0.57, "Al3": 0.88}, "mean_basin_volumes_Å3": {"Zr": 17.1, "Fe": 27.8, "Al": 12.4}}, "structure": {"cell": {"a": 8.164, "b": 3.893, "c": 10.323}, "sites": [["Zr", "4c", 0.2027, 0.25, 0.0129], ["Fe", "4c", 0.1319, 0.25, 0.3605], ["Al", "4c", 0.0452, 0.25, 0.5856], ["Al", "4c", 0.3362, 0.25, 0.7204], ["Al", "4c", 0.4095, 0.25, 0.2936]], "relaxed_in": "r²SCAN", "starting_structure": "a guess, made by putting other elements into a known structure and scaling its cell"}, "ground_state": {"method": "r²SCAN", "program": "our DFT code", "energy_above_hull_meV_per_atom": 144, "magnetic_order": "antiferromagnetic"}, "run_times": {"this_property": ["Our DFT code, r²SCAN single point with Bader charges (40 atoms, 144 k-points, spin-polarised): 1.8 min on 16 vCPUs (AMD EPYC)."]}}